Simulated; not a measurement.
{"formula": "Sr2Ti2SbAsOF2", "space_group": "I4mm", "property": "band gap", "method": {"name": "HSE06, without phonons or spin–orbit coupling, but for the values that name the coupling", "program": "dft", "known_error": "In our tests on seven magnetic oxides of Ti or V, HSE06's gap was 0.9 to 2.2 eV wider than the measured one."}, "notes": ["Whether the gap is direct is judged in the zone of the magnetic cell, which is 4 times as large as the crystal's primitive cell and folds its bands.", "HSE06 can hold up moments and open a false gap in a compound that is really a metal, as many with one d electron or a mixed valence are.", "That is with the moments along c, and is only an estimate, since a magnet's band edges may be other states in the two methods.", "The remaining notes are on the crystal's structure and ground state.", "r²SCAN can choose the wrong magnetic order, or give one to a crystal that really has none."], "caution": "The crystal's structure or ground state is in some doubt; see the notes after the results.", "structure": {"cell": {"a": 4.087, "c": 20.195}, "sites": [["Sr", "2a", 0, 0, 0], ["Sr", "2a", 0, 0, 0.3612], ["Ti", "4b", 0, 0.5, 0.1655], ["Sb", "2a", 0, 0, 0.766], ["As", "2a", 0, 0, 0.5784], ["O", "2a", 0, 0, 0.1615], ["F", "4b", 0, 0.5, 0.4287]], "relaxed_in": "r²SCAN", "starting_structure": "a calculated one from the Open Quantum Materials Database"}, "values": {"band_gap_eV": 0.33, "gap_type": "indirect", "least_direct_gap_eV": 0.47, "band_gap_with_spin_orbit_eV": 0.31, "sizes_of_the_largest_moments_within_atomic_spheres_μB": {"Ti": 0.66}}, "ground_state": {"method": "r²SCAN", "program": "dft", "energy_above_hull_meV_per_atom": 0, "band_gap_eV": 0.11, "band_gap_with_spin_orbit_eV": 0.09, "magnetic_order": "antiferromagnetic"}, "notes_on_the_results": {"notes": ["The gap with spin–orbit coupling is HSE06's, less the 0.02 eV that the coupling takes from the gap in r²SCAN on this structure.", "The coupling changes the ground state's gap by at most a third, and on average narrows its direct gaps by under a third of the least one, so the bands are taken not to be inverted by it.", "The remaining notes are on the crystal's structure and ground state.", "In its magnetic order, a distortion shifts atoms by up to 0.03 Å, which is averaged out in the structure that is given.", "The ground state's band edges weren't searched for again with spin–orbit coupling, so its gap with that may be too wide."]}, "run_times": {"this_property": ["HSE06 single point with band energies, 2 runs (36 atoms, 12 k-points, spin-polarised): 30 min (bands at 5 k-points) and 31 min (bands at 7 k-points) on 32 vCPUs.", "PBEsol+U single point, 2 runs (36 atoms, 9 k-points, spin-polarised): 28 to 34 s each on 4 vCPUs (AMD EPYC).", "PBEsol+U search for the lowest filling of the orbitals (36 atoms, 9 k-points, spin-polarised, light settings): 8.0 min on 16 vCPUs (AMD EPYC).", "HSE06 single point with band energies (36 atoms, 12 k-points, bands at 5 k-points, spin-polarised): 2.1 min on 32 vCPUs (AMD EPYC).", "Together these used 36 vCPU-hours."]}}